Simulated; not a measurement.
{"property": "core-level binding energies and their shifts (XPS)", "molecule": "Zr(MeCp)2Me(OMe)", "molecule_name": "methoxo(methyl)bis(methylcyclopentadienyl)zirconium", "structure_from": "One conformer of a single free molecule, which r²SCAN+rVV10 in our DFT code relaxed from the learned potential OrbMol's. Some such vapours are largely dimers, and some of these compounds may never have been made.", "series": ["Core levels of compounds of Zr, as free molecules, changing the ligands"], "definition": "A binding energy is the energy that takes one electron out of that atom's core shell, with the other electrons relaxed and the nuclei held, as in the main line of an X-ray photoelectron spectrum (XPS). It counts from the vacuum level. A shift is this line less the other, so that a positive one is a higher binding energy. Its initial-state part is the change in the depth of the shell's Kohn–Sham level without a hole, and its final-state part is the rest, which is negative where the hole is better screened. Satellites, multiplets and vibrations are left out.", "method": "Plane-wave PAW DFT in VASP 6.6.1, in r²SCAN, HSE06, RPBE and PBEsol, all on that one structure, with a cutoff of 450 eV, real-space projectors, Gaussian smearing of 0.05 eV and a cube 19 Å wide, with the Coulomb kernel cut off. The PAW files are Zr_sv, C, H and O. Each energy is the difference of two self-consistent total energies, with and without the hole (ΔSCF). The hole is spherical and has no spin, and the rest of the core is frozen. The runs have no spin. The electron leaves the molecule. With a hole the bands' fillings are held, with few or no empty bands, so VASP's warnings of too few bands and of their order are expected. The energy is minimised until a step gains under 3 meV, or for at most 40 steps (twice, if those still gain over 30), in PBEsol from the ground state's orbitals, and then in each other functional from the last one's. That aims at the state which grows out of the ground state, though where the hole pulls an empty level down, electrons can drift into it. Charges are Bader's, from critic2, and count the hole's own. They're only a rough guide to a shift, since a hole makes its atom's basin swell, and the border between two atoms of one element moves easily.", "scale": "The calculation gives only differences, so each functional is made to match one measured line of each element, which no shift depends on: Zr 3d5/2 at 178.8 eV from the Fermi level in zirconium (as given by the X-Ray Data Booklet), with HSE06 made to match r²SCAN on ZrCl4 gas instead; C 1s at 290.84 eV in CH4 gas (as given by Wang and Chong, 2025); O 1s at 539.9 eV in H2O gas (as given by Ozaki et al., 2016). ", "known_errors": "Our lab check was on free molecules. r²SCAN missed 90 measured shifts between two gases or two atoms of one by 0.14 eV on average, or 7% of their mean size (HSE06 by 0.16 eV, RPBE by 0.21 eV and PBEsol by 0.17 eV), and by 0.8 at most, and had the right sign in 86 of the 86 of 0.2 eV or more. That met our own marks. It didn't cover all of this molecule's elements. A transition metal's own line in a compound is less sure: r²SCAN missed 6 measured shifts of Ti, Cr, Fe and Co between gases by 0.45 eV on average, or 18% (HSE06 by 0.30 eV). The scale of Zr is set in a metallic crystal, and carries over to other materials less well. On such scales r²SCAN's binding energies of gases were off from measurements by -0.1 to +0.1 eV for Sn, -1.2 to -0.3 eV for Ti, -1.1 to -0.3 eV for Cr, +0.3 to +0.4 eV for Fe and +0.2 to +0.9 eV for Co (at most 0.3%), and no other element was tested. A distance between such a line and another element's has that error too, and shifts between like compounds should be surer. On the molecules by which we chose the PAW files, r²SCAN's shifts differed on average from those of all-electron PySCF, whose whole core relaxes, by 0.05 eV for Zr (2%; 4 molecules; 0.05 eV in the final-state part alone), 0.05 eV for C (1%; 10 molecules; 0.03 eV in the final-state part alone) and 0.03 eV for O (2%; 8 molecules; 0.05 eV in the final-state part alone). A line also depends on its structure: bonds 0.02 Å shorter moved one molecule's Hf 4f by 0.22 eV.", "lines": [{"line": "Zr 3d5/2", "atom": "Zr1", "which_is": "Zr bonded to O and 11 C", "atoms_like_it_with_itself": 1, "bond_lengths_ang": {"O": [1.95], "C": "2.29 to 2.58"}, "binding_energy_eV": {"r²SCAN": 185.8, "HSE06": 185.63, "RPBE": 185.59, "PBEsol": 185.59}, "shifts": [{"from": "free ZrCl4's Zr bonded to 4 Cl", "eV": {"r²SCAN": -3.55, "HSE06": -3.72, "RPBE": -3.4, "PBEsol": -3.36}, "initial-state_part_in_r²SCAN_eV": -2.95, "final-state_part_in_r²SCAN_eV": -0.6}], "in_r²SCAN": {"bader_charge_without_and_with_the_hole_e": [2.19, 2.03]}}, {"line": "C 1s", "atom": "C2", "which_is": "C bonded to H, 2 C and Zr", "atoms_like_it_with_itself": 4, "bond_lengths_ang": {"H": [1.08], "C": [1.42, 1.42], "Zr": [2.52]}, "binding_energy_eV": {"r²SCAN": 289.71, "HSE06": 289.8, "RPBE": 289.64, "PBEsol": 289.82}, "shifts": [{"from": "free CH4's C bonded to 4 H", "eV": {"r²SCAN": -1.13, "HSE06": -1.04, "RPBE": -1.2, "PBEsol": -1.02}, "initial-state_part_in_r²SCAN_eV": 0.63, "final-state_part_in_r²SCAN_eV": -1.76}], "in_r²SCAN": {"bader_charge_without_and_with_the_hole_e": [-0.06, -1.28], "range_of_the_like_atoms'_initial-state_shifts_from_this_one_eV": [-0.14, 0.09]}}, {"line": "C 1s", "atom": "C3", "which_is": "C bonded to 3 C and Zr", "atoms_like_it_with_itself": 2, "bond_lengths_ang": {"C": [1.41, 1.42, 1.49], "Zr": [2.58]}, "binding_energy_eV": {"r²SCAN": 289.93, "HSE06": 290.03, "RPBE": 289.83, "PBEsol": 290.06}, "shifts": [{"from": "free CH4's C bonded to 4 H", "eV": {"r²SCAN": -0.91, "HSE06": -0.81, "RPBE": -1.01, "PBEsol": -0.78}, "initial-state_part_in_r²SCAN_eV": 0.88, "final-state_part_in_r²SCAN_eV": -1.79}], "in_r²SCAN": {"bader_charge_without_and_with_the_hole_e": [-0.13, -1.25]}}, {"line": "C 1s", "atom": "C4", "which_is": "C bonded to 3 H and C", "atoms_like_it_with_itself": 2, "bond_lengths_ang": {"H": [1.09, 1.09, 1.09], "C": [1.49]}, "binding_energy_eV": {"r²SCAN": 290.45, "HSE06": 290.47, "RPBE": 290.38, "PBEsol": 290.45}, "shifts": [{"from": "free CH4's C bonded to 4 H", "eV": {"r²SCAN": -0.39, "HSE06": -0.38, "RPBE": -0.46, "PBEsol": -0.39}, "initial-state_part_in_r²SCAN_eV": 0.47, "final-state_part_in_r²SCAN_eV": -0.86}], "in_r²SCAN": {"bader_charge_without_and_with_the_hole_e": [0.11, -1.11], "range_of_the_like_atoms'_initial-state_shifts_from_this_one_eV": [0.0, 0.07]}}, {"line": "C 1s", "atom": "C5", "which_is": "C bonded to H, 2 C and Zr", "atoms_like_it_with_itself": 4, "bond_lengths_ang": {"H": [1.08], "C": [1.41, 1.42], "Zr": [2.56]}, "binding_energy_eV": {"r²SCAN": 289.75, "HSE06": 289.84, "RPBE": 289.65, "PBEsol": 289.84}, "shifts": [{"from": "free CH4's C bonded to 4 H", "eV": {"r²SCAN": -1.09, "HSE06": -1.0, "RPBE": -1.19, "PBEsol": -1.0}, "initial-state_part_in_r²SCAN_eV": 0.64, "final-state_part_in_r²SCAN_eV": -1.73}], "in_r²SCAN": {"bader_charge_without_and_with_the_hole_e": [-0.17, -1.27], "range_of_the_like_atoms'_initial-state_shifts_from_this_one_eV": [0.0, 0.15]}}, {"line": "C 1s", "atom": "C6", "which_is": "C bonded to 3 H and Zr", "atoms_like_it_with_itself": 1, "bond_lengths_ang": {"H": [1.09, 1.09, 1.09], "Zr": [2.29]}, "binding_energy_eV": {"r²SCAN": 288.14, "HSE06": 288.16, "RPBE": 288.11, "PBEsol": 288.26}, "shifts": [{"from": "free CH4's C bonded to 4 H", "eV": {"r²SCAN": -2.71, "HSE06": -2.68, "RPBE": -2.73, "PBEsol": -2.58}, "initial-state_part_in_r²SCAN_eV": -1.06, "final-state_part_in_r²SCAN_eV": -1.65}], "in_r²SCAN": {"bader_charge_without_and_with_the_hole_e": [-0.42, -1.23]}}, {"line": "C 1s", "atom": "C7", "which_is": "C bonded to 3 H and O", "atoms_like_it_with_itself": 1, "bond_lengths_ang": {"H": [1.1, 1.1, 1.1], "O": [1.39]}, "binding_energy_eV": {"r²SCAN": 291.7, "HSE06": 291.68, "RPBE": 291.59, "PBEsol": 291.68}, "shifts": [{"from": "free CH4's C bonded to 4 H", "eV": {"r²SCAN": 0.86, "HSE06": 0.84, "RPBE": 0.74, "PBEsol": 0.84}, "initial-state_part_in_r²SCAN_eV": 1.66, "final-state_part_in_r²SCAN_eV": -0.8}], "in_r²SCAN": {"bader_charge_without_and_with_the_hole_e": [0.53, -0.53]}}, {"line": "O 1s", "atom": "O8", "which_is": "O bonded to C and Zr", "atoms_like_it_with_itself": 1, "bond_lengths_ang": {"C": [1.39], "Zr": [1.95]}, "binding_energy_eV": {"r²SCAN": 536.37, "HSE06": 536.27, "RPBE": 536.26, "PBEsol": 536.54}, "shifts": [{"from": "free H2O's O bonded to 2 H", "eV": {"r²SCAN": -3.53, "HSE06": -3.63, "RPBE": -3.64, "PBEsol": -3.36}, "initial-state_part_in_r²SCAN_eV": -0.8, "final-state_part_in_r²SCAN_eV": -2.73}], "in_r²SCAN": {"bader_charge_without_and_with_the_hole_e": [-1.23, -0.72]}}], "agreement_of_the_functionals": {"shifts_whose_sign_they_agree_on": 8, "shifts_whose_sign_they_disagree_on": 0, "their_mean_span": "0.20 eV, or 11% of the shifts' mean size"}, "structure": {"about": "In Å. The atoms with lines are numbered.", "atoms": ["Zr1 0.00 0.00 0.00", "C2 -1.47 -1.00 -1.79", "C3 -2.06 -1.44 -0.58", "C4 -3.40 -1.06 -0.06", "C5 0.01 -2.43 -0.81", "C6 1.38 -0.97 1.54", "C7 -2.05 1.75 1.87", "O8 -1.28 0.77 1.24", "C -1.13 -2.30 0.04", "C -0.21 -1.64 -1.94", "H -1.93 -0.32 -2.50", "H -3.39 -1.02 1.03", "H -4.15 -1.79 -0.37", "H -3.71 -0.08 -0.43", "H -1.26 -2.77 1.00", "H 0.89 -3.02 -0.60", "H 0.47 -1.52 -2.78", "C 0.31 2.39 -0.79", "C 1.27 2.22 0.24", "C 1.29 2.91 1.57", "C 2.21 1.26 -0.22", "C 1.84 0.86 -1.52", "C 0.66 1.55 -1.87", "H -0.55 3.05 -0.73", "H 2.15 3.58 1.64", "H 1.35 2.20 2.39", "H 0.39 3.51 1.71", "H 3.06 0.91 0.34", "H 2.36 0.14 -2.13", "H 0.12 1.47 -2.80", "H 1.75 -0.22 2.24", "H 0.82 -1.72 2.11", "H 2.25 -1.48 1.11", "H -1.77 1.85 2.92", "H -3.12 1.49 1.83", "H -1.93 2.73 1.39"]}, "run_times": ["the ground state of a molecule in VASP, in PBEsol and then RPBE and then r²SCAN and then HSE06 (36 atoms): 417 s on 16 vCPUs (AMD EPYC).", "a core hole of a molecule in VASP, in PBEsol and then RPBE and then r²SCAN and then HSE06, 8 runs (36 atoms): 282 to 481 s each on 16 vCPUs (AMD EPYC, Intel Xeon)."]}